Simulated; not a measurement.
{"formula": "Mg2TaPd8", "space_group": "C2/m", "property": "plasma frequency and Fermi velocity", "method": {"name": "r²SCAN", "program": "The DFT code and BoltzTraP2 26.3.1", "known_error": "In our tests on 28 metals, its plasma frequencies missed the measured ones by 13% in the median and were mostly too high, most of all in the magnets Fe and FeSn, at 1.7 and 2.6 times the measured."}, "notes": ["BoltzTraP2 interpolated the bands from 2740 irreducible k-points. The sums over the Fermi surface are at 300 K, without spin–orbit coupling. The plasma frequency is Drude's, unscreened. All electrons are taken to have one mean free path λ, which isn't calculated. Correlations that make electrons heavier are left out."], "values": {"plasma_frequency_eV": 3.13, "rms_fermi_velocity_1e5_m_per_s": 3.37, "resistivity_times_mean_free_path_1e-16_ohm_m2": 19.8, "lowest_plasma_frequency_eV": 2.55, "highest_plasma_frequency_eV": 3.57, "resistivity_times_mean_free_path_along_best_axis_1e-16_ohm_m2": 16.1, "resistivity_times_mean_free_path_along_worst_axis_1e-16_ohm_m2": 23.6}, "structure": {"cell": {"a": 14.105, "b": 3.997, "c": 6.246, "beta": 106.58}, "sites": [["Mg", "4i", 0.279, 0, 0.3493], ["Ta", "2a", 0, 0, 0], ["Pd", "4i", 0.0932, 0, 0.4487], ["Pd", "4i", 0.1786, 0, 0.9163], ["Pd", "4i", 0.3633, 0, 0.8211], ["Pd", "4i", 0.4588, 0, 0.2716]], "relaxed_in": "r²SCAN", "starting_structure": "a calculated one from the Alexandria database"}, "ground_state": {"method": "r²SCAN", "program": "dft", "energy_above_hull_meV_per_atom": 79, "magnetic_order": "none"}, "notes_on_the_results": {"notes": ["The plasma frequency is 3.57 eV at 6° from c, 3.18 at 6° from the normal to the bc plane and 2.55 along b, with a root mean square of 3.13. On their own k-mesh, these sums have 0.50 states per eV and atom at the Fermi level.", "The resistivity times λ is 16.1 × 10⁻¹⁶ Ω m² at 5° from c, 21.3 at 5° from the normal to the bc plane and 23.6 along b, with a harmonic mean of 19.8."]}, "run_times": {"this_property": ["r²SCAN single point with band energies, 9 runs (11 atoms, 315 k-points): from 12 s (bands at 384 k-points) to 43 s (bands at 947 k-points) on 16 vCPUs, summing to 3.5 min.", "BoltzTraP2, band interpolation and Boltzmann transport, 4 runs (11 atoms, 6 bands): from 3 s (128 irreducible k-points) to 35 s (2,740 irreducible k-points) on 4 vCPUs (Intel Xeon), summing to 49 s.", "Together these used 60 vCPU-minutes."]}}